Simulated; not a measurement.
{"formula": "TiPt2Zn2", "space_group": "Cmmm", "property": "electric field gradients and quadrupole couplings", "method": {"name": "r²SCAN", "program": "dft", "known_error": "These runs use's own PAW data, which differ from the ground state's."}, "notes": ["The gradients are for atoms at rest. Vzz is the tensor's principal value of largest size. A coupling is the size of eQVzz/h, for the isotope's tabulated quadrupole moment Q (Stone, IAEA, INDC(NDS)-0833, 2021).", "Spin–orbit coupling is left out, which can move the gradients at and beside Pt. In our tests it moved some heavy elements' by next to nothing, and Bi's in Bi₂Se₃ by over half.", "We haven't compared a gradient at Pt with measurement, so the known error doesn't cover it."], "caution": "Some of these results are doubtful; see the notes after them.", "values": {"sites": {"Ti": {"Vzz_1e21_V_per_m2": 1.17, "asymmetry": 0.82, "isotope": "49Ti", "quadrupole_coupling_size_MHz": 6.99, "highest_NQR_line_MHz": 1.39}, "Pt": {"Vzz_1e21_V_per_m2": -16.1, "asymmetry": 0.3, "Vzz_axis": "along c (towards a neighbouring Pt)"}, "Zn": {"Vzz_1e21_V_per_m2": -2.67, "asymmetry": 0.49, "isotope": "67Zn", "quadrupole_coupling_size_MHz": 7.88, "highest_NQR_line_MHz": 2.26}}}, "structure": {"cell": {"a": 3.893, "b": 13.642, "c": 2.749}, "sites": [["Ti", "2a", 0, 0, 0], ["Pt", "4j", 0, 0.3928, 0.5], ["Zn", "4i", 0, 0.1965, 0]], "relaxed_in": "r²SCAN", "starting_structure": "a calculated one from the Alexandria database"}, "ground_state": {"method": "r²SCAN", "program": "dft", "energy_above_hull_meV_per_atom": 95, "magnetic_order": "none", "kind_of_order_is_decided_in_this_method": false}, "notes_on_the_results": {"notes": ["By Löwdin's projections in the DFT code, Pt's d orbitals hold 9.12 electrons, and dxy + dx²−y² − (dxz + dyz)/2 − dz² is +0.07, with z along the axis of Vzz. These counts move charge from anions to cations, so they compare only between sites with like neighbours, and to about 0.03 electron. A positive imbalance makes Vzz more positive, but uneven p orbitals, which aren't counted, often outweigh it.", "The gradient at Pt is what is left of large parts that cancel.", "At Ti and Zn, a coarser mesh of k-points may change the gradient by up to a quarter, or by 0.04 × 10²¹ V/m² where it is small.", "Where the asymmetry is near 1, Vzz's sign and axis say little."]}, "run_times": {"this_property": ["r²SCAN single point with electric field gradients (5 atoms, 5,586 k-points): 49 s on 4 vCPUs (Intel Xeon).", "r²SCAN single point with electric field gradients on a coarser k-mesh as a check (5 atoms, 2,448 k-points): 32 s on 4 vCPUs (Intel Xeon).", "r²SCAN single point (5 atoms, 1,152 k-points): 35 s on 4 vCPUs (Intel Xeon).", "Together these used 7.7 vCPU-minutes."]}}